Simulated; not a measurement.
{"formula": "Ba3AgTa2O9", "space_group": "C2/m", "property": "Bader charges", "method": {"name": "r²SCAN, with Bader's analysis of the density", "program": "our DFT code", "known_error": "In our tests on over 100 crystals, our DFT code's and VASP's mean charges of an element differed by 0.01 e in the median, and by about 0.3 e at most, in perchlorates, where our DFT code's match a calculation with all the electrons."}, "notes": ["Sites are numbered by element in the order of the structure's list, and are given only where an element's atoms differ by 0.05 e or more.", "A Bader charge is not an oxidation state: in a salt it's usually smaller, and in an alloy it also counts how the atoms share the space.", "Our own script averages the atoms' charges, and gives any maximum of the density on a bond between two like atoms of a non-metal or metalloid to those atoms.", "The values leave out spin–orbit coupling.", "The remaining notes are on the crystal's structure and ground state.", "r²SCAN can choose the wrong magnetic order, or give one to a crystal that really has none."], "caution": "The crystal's structure or ground state is in some doubt; see the notes after the results.", "structure": {"cell": {"a": 10.081, "b": 5.922, "c": 7.281, "beta": 92.61}, "sites": [["Ag", "2a", 0, 0, 0], ["Ba", "2c", 0, 0, 0.5], ["Ba", "4i", 0.3351, 0, 0.8398], ["Ta", "4i", 0.3296, 0, 0.3326], ["O", "2d", 0, 0.5, 0.5], ["O", "4f", 0.25, 0.25, 0.5], ["O", "4i", 0.1622, 0, 0.1908], ["O", "8j", 0.0992, 0.2676, 0.8145]], "relaxed_in": "r²SCAN", "starting_structure": "a calculated one from the Alexandria database"}, "values": {"mean_charges_e": {"Ag": 1.06, "Ba": 1.61, "Ta": 2.95, "O": -1.31}, "charges_of_unlike_sites_e": {"O1": -1.37, "O2": -1.39, "O3": -1.24, "O4": -1.29}, "mean_basin_volumes_Å3": {"Ag": 13.9, "Ba": 22.3, "Ta": 9.0, "O": 13.2}}, "ground_state": {"method": "r²SCAN", "program": "our DFT code", "energy_above_hull_meV_per_atom": 22, "magnetic_order": "antiferromagnetic"}, "notes_on_the_results": {"notes": ["The remaining notes are on the crystal's structure and ground state.", "The crystal's relaxation began in space group P-3m1 with 15 atoms in the primitive cell, and didn't keep that symmetry.", "Without a U, the gap in r²SCAN of a compound with moments on an open d shell can be several times too narrow."]}, "run_times": {"this_property": ["Our DFT code, r²SCAN single point with Bader charges (30 atoms, 108 k-points, spin-polarised): 68 s on 16 vCPUs (AMD EPYC)."]}}